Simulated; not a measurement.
{"formula": "Cs2HgSn3S8", "space_group": "P2_12_12_1", "property": "a calculation that gave no result", "of": "relaxed structure and ground state", "method": {"name": "r²SCAN", "program": "ABINIT 10.8.3", "in_general": "The crystal is relaxed with density functional theory in ABINIT, a plane-wave PAW code, using r²SCAN, a meta-GGA functional, with spin. DFT starts from a learned potential's guess (PET-MAD or PET-OMat) where that lies near the starting structure, and from the starting structure too where the guess goes far. A few collinear magnetic orders are tried wherever a moment survives, and the relaxation keeps the starting symmetry unless such an order lowers it. All this is at 0 K, for perfectly ordered crystals, without zero-point energy, spin–orbit coupling, a Hubbard U or long-range dispersion forces. ABINIT's PAW files are the JTH set, which was made with PBE."}, "notes": ["Its times may leave out other runs that it had begun."], "structure": {"relaxed_in": null, "starting_structure": "a measured one from the Crystallography Open Database", "before_relaxation": {"space_group": "P2_12_12_1", "cell": {"a": 7.667, "b": 12.341, "c": 17.901}, "sites": [["Cs", "4a", 0.2379, 0.1837, 0.1593], ["Cs", "4a", 0.2458, 0.1368, 0.5541], ["Hg", "4a", 0.0301, 0.9951, 0.3503], ["Sn", "4a", 0.0148, 0.4811, 0.6516], ["Sn", "4a", 0.231, 0.4269, 0.9842], ["Sn", "4a", 0.2344, 0.4534, 0.3196], ["S", "4a", 0.0041, 0.0988, 0.7388], ["S", "4a", 0.0041, 0.6121, 0.5509], ["S", "4a", 0.0246, 0.8854, 0.2294], ["S", "4a", 0.0326, 0.871, 0.4628], ["S", "4a", 0.2288, 0.8666, 0.854], ["S", "4a", 0.231, 0.6222, 0.1593], ["S", "4a", 0.2383, 0.6161, 0.9473], ["S", "4a", 0.2402, 0.6425, 0.3586]]}}, "notes_on_the_results": {"notes": ["Our own script stopped ABINIT's run of band energies, because its log had been silent for 30 minutes. But ABINIT logs only the first k-point of such a run, so it was probably still working. That is listed as an error, though the stop was ours."]}, "run_times": {"this_calculation": ["The learned potential PET-MAD, first guess at the structure, which DFT may not use (56 atoms): 11 s on 4 vCPUs (Intel Xeon).", "ABINIT, r²SCAN single point (56 atoms, 4 k-points, spin-polarised, light settings): 44 min on 32 vCPUs (Intel Xeon).", "ABINIT, r²SCAN single point (56 atoms, 12 k-points): 30 min on 16 vCPUs (Intel Xeon).", "The learned potential PET-OMat, finite-difference Hessian to precondition DFT's relaxation (56 atoms): 23 s on 4 vCPUs (AMD EPYC).", "ABINIT, r²SCAN relaxation (56 atoms, 4 k-points, 3 steps): 67 min on 16 vCPUs (Intel Xeon).", "ABINIT, r²SCAN single point with band energies, unfinished, 2 runs (56 atoms): 55 min (6 k-points) and 66 min (12 k-points) on 16 vCPUs (Intel Xeon).", "Together these used 82 vCPU-hours."]}}